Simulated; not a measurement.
{"reaction": "[CoI(H₂O)₅]⁺ + I⁻ ⇌ [CoI₂(H₂O)₄] + H₂O", "what": "Binding of I⁻, to give Co(II) with 2 × iodide, at a net charge of 0", "ligand": {"name": "iodide", "as_a_neutral_molecule": "HI", "SMILES_without_its_movable_protons,_and_with_its_donors_numbered": "[I-:1]"}, "about": "An equilibrium in water at 25 °C and infinite dilution, of the sort that decides what wet etches, cleans and polishes dissolve and keep in solution. A complex here has one central atom, and is given in its lowest form found, with whatever number of bound waters that has. Ions and ligands are crossed to fill series, so many of these species would really precipitate, polymerise or react further, or form too slowly to be seen, and none of that is considered.", "series": ["Binding of I⁻, to give M(II) with 2 × iodide, at a net charge of 0", "Binding of L, with a charge of −1, to give Co(II) with 2 × L, at a net charge of 0", "Binding of I⁻, to give Co(II) with n × iodide, at a net charge of +2 − n"], "method": {"solvent": "There are two models of the water, both inside a continuum. The fuller one gives each solute 12 explicit outer waters, beyond any that are bound to its centre. The other has no outer waters. The continuum has no hydrogen bonds, and hydrates small or highly charged ions too weakly, so without outer waters a reaction that neutralises charge is often too favourable by many powers of ten.", "structures": "The learned potential OrbMol-v2, with a cheap continuum and corrections from DFT, searched the number of bound waters, the donors, the protons' places, the shape and the conformation. The lowest forms were then relaxed in B3LYP-D4 by PySCF, in C-PCM water with SMD's radii, with def2-SVP on H to F, def2-TZVP on heavier atoms (less the main groups' f functions), and diffuse functions on N, chalcogens and halogens. They were ranked by their free energy in ωB97M-V, the main method, less 8 kJ/mol for each bound water, which is our estimate of its gain from outer waters. The lowest was given outer waters, as were any close second and any likely form with one or two more bound waters, which may last only among outer ones. The lowest of those was then taken, by that method and the potential's vibrations, or by DFT's own where those were in doubt. It's used in every method. The model with no outer waters uses the form from which that cluster was begun, which needn't be its own lowest. Except under its clusters, a species is described below as it is with no outer waters.", "outer_waters": "The learned potential searched about 250 arrangements of the outer waters on that form, and B3LYP-D4 relaxed the whole of the likeliest cluster in which the solute keeps its protons and ligands. Its vibrations are from one-sided differences of DFT's forces, less the potential's estimate of their anharmonic error. A solute X has the chemical potential of X(H₂O)₁₂, less that of (H₂O)₁₂ at a twelfth of the liquid's concentration. One minimum so stands for the liquid's many arrangements. Bound waters may come off as it relaxes, which leaves more than 12 outer ones, and those further ones are subtracted at water's own chemical potential. The solute's conformation isn't searched again among the waters, so it may keep an inner hydrogen bond that they would really open. A free ligand, or an ion with only water's ligands, usually has the mean of two or three independent searches. Any CCSD(T) value with outer waters is ωB97M-V's, plus what CCSD(T) changes in the reaction without them, in which each proton is for this counted as H₃O⁺ less H₂O. There is none if a species has another form among the waters.", "free_energies": "All methods share the terms for nuclear motion: a rigid rotor with B3LYP-D4's unscaled harmonic vibrations, from differences of its forces, with Grimme's free-rotor entropy for modes under about 100 cm⁻¹. Small imaginary wavenumbers, which waters' nearly free turns often give, count as real. The terms include the spin's multiplicity and the symmetry number, which for a complex and its clusters is that of its donors on the nearest ideal polyhedron, halved if it's chiral and its ligand isn't. A linear complex has the whole molecule's, if that is larger. Other forms, conformers and orbital degeneracy aren't counted. Solutes are at 1 mol/L, and water is the pure liquid.", "energies": "Final energies are single points by PySCF, in the def2-TZVPD basis with density fitting, in SMD's continuum of water at 25 °C, with SMD18's radii for Br and I and at least 2 Å for each metal. Elements past Kr have def2's scalar-relativistic core potentials, and there is no other relativity, no spin–orbit coupling and no counterpoise correction. The second continuum is C-PCM, with 1.2 times the van der Waals radii (1.32 Å for H, and at least 2.4 Å for metals) and no surface tensions. The values in a vacuum are on the same structures. There most ions with two or more negative charges don't bind their last electrons, which only the basis holds in. Open shells are unrestricted. Several fillings of the centre's open shell were tried where its levels lie close.", "water": "With outer waters, a water molecule's chemical potential is the step from (H₂O)₁₂ to (H₂O)₁₃, by the means of about 16 searches of each. Without them, it's that of one molecule in the continuum, at 55.34 mol/L.", "properties": "Charges, spins and Wiberg's bond orders are of ωB97M-V's orbitals in SMD, in intrinsic atomic orbitals that are built on the free atoms' Hartree–Fock orbitals. The frontier levels are that calculation's too, where the lowest empty one is often a diffuse state, and the dipole is about the centre of mass.", "tests": "Of 464 species that were searched again with twice the starts, 13 came out over 14 kJ/mol lower with outer waters, which is 2.5 powers of ten in a constant, and 13 as much higher. The largest fall was 25 kJ/mol. Of 925 searches of outer waters on ions that had several, 1 ended over 25 kJ/mol above their middle one, or the lower of two. Such a stray is left out, but wouldn't be noticed in a complex with a ligand, which nearly always has only one. In 189 reactions with no outer waters, ωB97M-V/def2-QZVPPD was 2.9 kJ/mol from the main method on average (4.2% of their free energies' mean size). In 189 reactions with no outer waters, ωB97M-V by Psi4 was 0.9 kJ/mol from the main method on average (1.3% of their free energies' mean size).", "runs": "The runs below include those on rival forms, whose warnings needn't apply to the forms that are used."}, "results": [{"model": "with 12 outer waters", "equation": "[CoI(H₂O)₅]⁺ + I⁻ ⇌ [CoI₂(H₂O)₄] + H₂O", "known_error": "Against 553 binding constants that were measured, or follow from measured constants, ωB97M-V's values with 12 outer waters were 2.5 powers of ten off on average (50% of their mean size), with a mean error of +1.8. The other methods' average misses were: PBE0-D3(BJ) 3.3, r²SCAN-D4 2.9, CCSD(T) 2.5 (on 131). Between like-charged cases that differ only in the ion or the ligand, the 2741 changes were off by 67% of their measured mean size, and 92% of the 1754 of a power of ten or more had the right sign. Within one oxidation state, the 2708 changes were off by 67% of their measured mean size, and 92% of the 1736 of a power of ten or more had the right sign. The check of ωB97M-V, whose marks were 2 powers of ten, 50% and 85%, was missed. For the 270 with a ligand that we class, like this one, as binding by one donor, the mean error was +0.3, with a standard deviation of 1.9. For the 47 with this case's charges, the mean error was +0.0, with a standard deviation of 2.1. For the 52 with this ion, the mean error was +2.8, with a standard deviation of 2.4. For the 4 with this ligand, the mean error was −0.8.", "scatter": "Independent searches of one solute's outer waters scatter by about 6 kJ/mol, which here is a standard deviation of about 1.5 in the value.", "log₁₀ K of binding": {"ωB97M-V": -3.0, "PBE0-D3(BJ)": -3.6, "r²SCAN-D4": -3.0}, "agreement": "The 3 methods agree in sign, and span 0.6, or 20% of ωB97M-V's value. They share the structures and the model of the water, whose errors aren't in that spread."}, {"model": "with no outer waters", "equation": "[CoI(H₂O)₅]⁺ + I⁻ ⇌ [CoI₂(H₂O)₄] + H₂O", "known_error": "Against 553 binding constants that were measured, or follow from measured constants, ωB97M-V's values with no outer waters were 9.3 powers of ten off on average (185% of their mean size), with a mean error of +9.3. The other methods' average misses were: PBE0-D3(BJ) 10.0, r²SCAN-D4 10.1, LC-ωPBE-D3(BJ) 10.4, CCSD(T) 9.1 (on 188). Between like-charged cases that differ only in the ion or the ligand, the 2741 changes were off by 121% of their measured mean size, and 93% of the 1754 of a power of ten or more had the right sign. Within one oxidation state, the 2708 changes were off by 120% of their measured mean size, and 93% of the 1736 of a power of ten or more had the right sign. The check of ωB97M-V, whose marks were 2 powers of ten, 50% and 85%, was missed. For the 270 with a ligand that we class, like this one, as binding by one donor, the mean error was +6.9, with a standard deviation of 5.1. For the 47 with this case's charges, the mean error was +7.4, with a standard deviation of 4.2. For the 52 with this ion, the mean error was +7.8, with a standard deviation of 5.1. For the 4 with this ligand, the mean error was +4.8.", "log₁₀ K of binding": {"ωB97M-V": 1.0, "PBE0-D3(BJ)": 1.8, "r²SCAN-D4": 1.2, "LC-ωPBE-D3(BJ)": 2.0}, "agreement": "The 4 methods agree in sign, and span 1.0, or 100% of ωB97M-V's value. They share the structures and the model of the water, whose errors aren't in that spread.", "in_another_continuum": {"ωB97M-V in C-PCM": 0.7}}], "free_energy's_parts_kJ_per_mol": {"ωB97M-V energy in a vacuum": -452.4, "ωB97M-V SMD solvation": 446.9, "B3LYP-D4 nuclear motion, with spin and symmetry": -0.1, "total with no outer waters": -5.6, "ωB97M-V change to the model with outer waters": 22.8, "total with 12 outer waters": 17.2}, "species": [{"species": "[CoI(H₂O)₅]⁺", "spin": "quartet", "spins_tried": ["quartet"], "ωB97M-V_⟨S²⟩": 3.755, "coordination_number": 6, "shape": "octahedral", "opposite_each_other": ["H₂O and H₂O", "H₂O and H₂O", "H₂O and I"], "bonds_to_the_centre": [{"donor": "I", "B3LYP-D4_lengths_Å": [2.774], "ωB97M-V_bond_orders": [0.29]}, {"donor": "H₂O", "B3LYP-D4_lengths_Å": [2.125, 2.127, 2.137, 2.139, 2.159], "ωB97M-V_bond_orders": [0.16, 0.16, 0.16, 0.15, 0.13]}], "ωB97M-V_charges_e": {"Co": 1.37, "I": -0.79, "H₂O, on average": 0.08}, "ωB97M-V_spin_on_the_centre": 2.79, "most_positive_proton": {"on": "O", "ωB97M-V_charge_e": 0.435, "B3LYP-D4_bond_length_Å": 0.971}, "ωB97M-V_levels_eV": {"highest filled": -8.662, "lowest empty": 0.422}, "ωB97M-V_dipole_D": 18.55, "ωB97M-V_SMD_solvation_energy_kJ_per_mol": -374.6, "B3LYP-D4_zero_point_energy_kJ_per_mol": 321.5, "symmetry_number": 4, "searched": {"relaxations by the learned potential": 132, "constitutions ranked by DFT": 5, "forms that DFT began to relax": 6}, "other_forms": [{"form": "[CoI(H₂O)₄]⁺", "spin": "quartet", "shape": "trigonal bipyramidal", "donors": {"I": 1, "H₂O": 4}, "free_energy_above_it_with_no_outer_waters_kJ_per_mol": {"ωB97M-V": 14.1, "PBE0-D3(BJ)": 9.4, "r²SCAN-D4": 12.5, "LC-ωPBE-D3(BJ)": 8.9}}], "its_clusters_with_outer_waters": [{"hydrogen_bonds_given_to_the_outer_waters": 9, "hydrogen_bonds_taken_from_them": 5, "ωB97M-V_charge_on_them_e": 0.4, "B3LYP-D4_bonds_to_the_centre_Å": {"I": [2.882], "H₂O": [2.106, 2.117, 2.12, 2.17, 2.183]}, "ωB97M-V_chemical_potential_less_that_with_no_outer_waters_kJ_per_mol": -10.0}]}, {"species": "I⁻", "spin": "singlet", "ωB97M-V_most_negative_donor's_charge_e": -1.0, "ωB97M-V_levels_eV": {"highest filled": -8.031, "lowest empty": 1.075}, "ωB97M-V_dipole_D": 0.0, "ωB97M-V_SMD_solvation_energy_kJ_per_mol": -234.9, "B3LYP-D4_zero_point_energy_kJ_per_mol": 0.0, "symmetry_number": 1, "its_clusters_with_outer_waters": [{"hydrogen_bonds_given_to_the_outer_waters": 0, "hydrogen_bonds_taken_from_them": 4, "ωB97M-V_charge_on_them_e": -0.2, "ωB97M-V_chemical_potential_less_that_with_no_outer_waters_kJ_per_mol": -5.4}, {"hydrogen_bonds_given_to_the_outer_waters": 0, "hydrogen_bonds_taken_from_them": 5, "ωB97M-V_charge_on_them_e": -0.24, "ωB97M-V_chemical_potential_less_that_with_no_outer_waters_kJ_per_mol": -13.8}, {"hydrogen_bonds_given_to_the_outer_waters": 0, "hydrogen_bonds_taken_from_them": 4, "ωB97M-V_charge_on_them_e": -0.22, "ωB97M-V_chemical_potential_less_that_with_no_outer_waters_kJ_per_mol": -7.8}]}, {"species": "[CoI₂(H₂O)₄]", "spin": "quartet", "spins_tried": ["quartet"], "ωB97M-V_⟨S²⟩": 3.756, "coordination_number": 6, "shape": "octahedral", "opposite_each_other": ["H₂O and H₂O", "H₂O and H₂O", "I and I"], "bonds_to_the_centre": [{"donor": "I", "B3LYP-D4_lengths_Å": [2.796, 2.859], "ωB97M-V_bond_orders": [0.26, 0.23]}, {"donor": "H₂O", "B3LYP-D4_lengths_Å": [2.127, 2.13, 2.145, 2.146], "ωB97M-V_bond_orders": [0.16, 0.16, 0.15, 0.15]}], "ωB97M-V_charges_e": {"Co": 1.31, "I, on average": -0.81, "H₂O, on average": 0.07}, "ωB97M-V_spin_on_the_centre": 2.77, "most_positive_proton": {"on": "O", "ωB97M-V_charge_e": 0.432, "B3LYP-D4_bond_length_Å": 0.972}, "ωB97M-V_levels_eV": {"highest filled": -8.554, "lowest empty": 0.493}, "ωB97M-V_dipole_D": 5.18, "ωB97M-V_SMD_solvation_energy_kJ_per_mol": -131.8, "B3LYP-D4_zero_point_energy_kJ_per_mol": 258.8, "symmetry_number": 8, "searched": {"relaxations by the learned potential": 132, "constitutions ranked by DFT": 9, "forms that DFT began to relax": 6}, "other_forms": [{"form": "[CoI₂(H₂O)₃]", "spin": "quartet", "shape": "trigonal bipyramidal", "donors": {"I": 2, "H₂O": 3}, "free_energy_above_it_with_no_outer_waters_kJ_per_mol": {"ωB97M-V": 2.9, "PBE0-D3(BJ)": -2.5, "r²SCAN-D4": -2.8, "LC-ωPBE-D3(BJ)": -2.2}}, {"form": "[CoI₂(H₂O)₂]", "spin": "quartet", "shape": "tetrahedral", "donors": {"I": 2, "H₂O": 2}, "free_energy_above_it_with_no_outer_waters_kJ_per_mol": {"ωB97M-V": 0.8, "PBE0-D3(BJ)": -10.2, "r²SCAN-D4": -7.2, "LC-ωPBE-D3(BJ)": -11.3}}], "B3LYP-D4_harmonic_wavenumbers_cm⁻¹": "40 44 74 88 100 105 113 128 129 141 144 150 160 166 175 229 288 308 315 386 414 431 436 548 558 568 599 1568 1570 1571 1574 3723 3728 3731 3733 3805 3809 3810 3811", "B3LYP-D4_atoms_Å": "Co 0.000 0.000 0.000; I -2.820 -0.353 -0.309; I 2.750 0.390 0.321; O -0.358 1.250 1.706; O -0.016 -1.699 1.285; O 0.280 -1.270 -1.683; O -0.086 1.681 -1.330; H -0.548 -1.477 -2.150; H -0.992 2.001 -1.482; H -0.918 -2.012 1.470; H 0.209 2.037 1.759; H 0.396 -1.555 2.153; H 0.424 2.461 -1.055; H 0.882 -0.917 -2.359; H -1.271 1.578 1.760", "its_clusters_with_outer_waters": [{"hydrogen_bonds_given_to_the_outer_waters": 7, "hydrogen_bonds_taken_from_them": 5, "ωB97M-V_charge_on_them_e": 0.25, "B3LYP-D4_bonds_to_the_centre_Å": {"I": [2.881, 3.002], "H₂O": [2.091, 2.093, 2.11, 2.148]}, "ωB97M-V_chemical_potential_less_that_with_no_outer_waters_kJ_per_mol": -5.3}], "the_first_cluster's_B3LYP-D4_atoms_Å": "Co 0.000 0.000 0.000; I -2.921 -0.511 0.468; I 2.842 0.143 -0.445; O 0.094 1.401 1.552; O 0.266 -1.531 1.427; O -0.196 -1.387 -1.552; O -0.359 1.657 -1.319; H -1.050 -1.317 -2.048; H -1.232 2.091 -1.162; H -0.592 -1.855 1.745; H 0.837 2.045 1.529; H 0.772 -1.254 2.242; H 0.312 2.375 -1.162; H 0.489 -1.291 -2.260; H -0.705 1.964 1.713; O -2.806 2.791 -0.697; H -3.178 1.936 -0.393; H -3.407 3.099 -1.393; O -3.610 1.440 3.426; H -3.575 0.768 2.715; H -4.547 1.685 3.486; O 1.498 -0.892 -3.674; H 0.891 -0.164 -3.941; H 2.222 -0.448 -3.198; O -0.512 0.983 -3.972; H -0.588 1.753 -4.554; H -0.428 1.337 -3.052; O 1.319 3.713 -0.825; H 2.077 3.824 -1.418; H 1.693 3.594 0.083; O -1.940 3.141 2.066; H -2.357 3.275 1.195; H -2.596 2.632 2.601; O 0.034 4.743 3.147; H -0.006 4.654 4.111; H -0.730 4.217 2.809; O 3.371 1.242 2.868; H 3.490 0.915 1.951; H 4.259 1.238 3.259; O 1.588 -0.761 3.638; H 2.252 -0.059 3.439; H 2.096 -1.482 4.040; O -2.358 -0.936 -3.193; H -1.856 -0.191 -3.596; H -3.019 -0.516 -2.620; O 2.017 3.436 1.785; H 2.577 2.839 2.323; H 1.406 3.919 2.394; O -1.015 5.232 -0.719; H -1.652 4.502 -0.643; H -0.149 4.775 -0.781"}], "run_times": ["a search by a learned potential (OrbMol-v2, with a cheap continuum), with single points and forces by B3LYP-D4 in C-PCM water in PySCF, 2 runs (18 to 20 atoms): 247 to 483 s each on 8 vCPUs (AMD EPYC, Intel Xeon).", "relaxation of the likeliest forms by B3LYP-D4 in C-PCM water, in PySCF, 2 runs (18 to 20 atoms): 1,047 to 1,252 s each on 8 vCPUs (AMD EPYC, Intel Xeon).", "a search by a learned potential (OrbMol-v2, with a cheap continuum), with single points by B3LYP-D4 in C-PCM water in PySCF (3 atoms): 18 s on 8 vCPUs (AMD EPYC).", "relaxation of the likeliest forms by B3LYP-D4 in C-PCM water, in PySCF (3 atoms): 17 s on 4 vCPUs (AMD EPYC).", "vibrations by B3LYP-D4 in C-PCM water, in PySCF (3 atoms): 5 s on 4 vCPUs (AMD EPYC).", "def2-TZVPD single points in PySCF, in four functionals in SMD water, and in ωB97M-V also in C-PCM and a vacuum, 9 runs (1 to 17 atoms): 9 to 590 s each on 4 vCPUs (AMD EPYC, Intel Xeon).", "vibrations by B3LYP-D4 in C-PCM water, in PySCF, 5 runs (9 to 17 atoms): 206 to 456 s each on 16 vCPUs (AMD EPYC, Intel Xeon).", "a search of outer waters by a learned potential (OrbMol-v2, with a cheap continuum), 5 runs (37 to 53 atoms): 407 to 766 s each on 32 vCPUs (AMD EPYC, Intel Xeon).", "relaxation with outer waters by B3LYP-D4 in C-PCM water, in PySCF, 5 runs (37 to 53 atoms): 264 to 4,930 s each on 16 vCPUs (AMD EPYC, Intel Xeon).", "vibrations with outer waters by B3LYP-D4 in C-PCM water, in PySCF, 9 runs (37 to 53 atoms): 628 to 6,409 s each on 32 vCPUs (AMD EPYC, Intel Xeon).", "def2-TZVPD single points in PySCF, in three functionals in SMD water, 2 runs (51 to 53 atoms): 1,424 to 2,326 s each on 16 vCPUs (AMD EPYC, Intel Xeon).", "single point by B3LYP-D4 in C-PCM water, in PySCF (1 atoms): 11 s on 4 vCPUs (Intel Xeon).", "def2-TZVPD single points in PySCF, in three functionals in SMD water, 3 runs (37 atoms): 615 to 781 s each on 8 vCPUs (AMD EPYC)."]}